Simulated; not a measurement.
{"series": "Ru(0001) | 4 atomic planes of Ti(0001) | another conductor", "what_changes": "that conductor, and with it the match of the lattices", "about": "These values are gathered from the members' own records, and the series may have further members that aren't given here. A pair of members is compared in the methods that have both. The methods disagree on it if two put it in opposite orders, each by more than any stated margin, and it's otherwise too close to tell if one is within that margin. Signs are counted likewise. A percentage is null where the mean size is within the margin. Agreement between methods doesn't show that they're right.", "quantities": [{"quantity": "the specific resistance at 300 K, in fΩ m²", "methods_and_checks": ["Landauer transmission at zero bias between perfect leads, by plane-wave DFT, with every method on one structure. The value is 1/G − (1/G₁ + 1/G₂)/2, where G₁ and G₂ are the ballistic conductances of the two leads alone. This method missed its lab check. On sharp joins of 27 pairs of elemental metals, the main method differed from the resistances measured in cold, mostly sputtered multilayers by a factor of 1.8 on average, with 16 too high, and several off by over threefold. A magnet counted by a quarter of the sum of its two spins' resistances. Without the 4 pairs that mix most in those samples the mean factor was 1.6. Where two pairs' measurements differ by over 75%, it ordered them rightly 83% of the time. Through a layer of h-BN it was many orders of magnitude under the one measurement, whose transferred sheet may not have been in clean contact. We found no usable measurement for a conducting liner, a residue or a compound's join."], "members": [{"member": "Cu(111)", "note": "19:13:16 cells of Cu:Ti:Ru, with their closest rows 10° and 14° apart and strains of up to 2.4%.", "r²SCAN": 4.1, "PBEsol": 3.61, "LAK": 4.6}, {"member": "Mo(110)", "note": "11:10:12 cells of Mo:Ti:Ru, with their closest rows 0° and 28° apart and strains of up to 3.6%.", "r²SCAN": 2.63, "PBEsol": 2.46, "LAK": 2.86}, {"member": "Rh(111)", "note": "16:13:16 cells of Ru:Ti:Rh, with their closest rows 14° apart and strains of up to 1.2%. Other forms, in r²SCAN: 2.09 (0.01 J/m² higher).", "r²SCAN": 2.11, "PBEsol": 1.88, "LAK": 2.35}, {"member": "Ru(0001)", "note": "16:13:16 cells of Ru:Ti:Ru, with their closest rows 14° apart and strains of up to 1.5%. Other forms, in r²SCAN: 1.69 (0.00 J/m² higher).", "r²SCAN": 1.73, "PBEsol": 1.56, "LAK": 1.9}, {"member": "RuAl(110)", "note": "12:10:6 cells of Ru:Ti:RuAl, with their closest rows 27° and 21° apart and strains of up to 3.7%.", "r²SCAN": 2.86, "PBEsol": 2.62, "LAK": 3.15}, {"member": "W(110)", "note": "10:9:12 cells of W:Ti:Ru, with their closest rows 0° and 29° apart and strains of up to 3.8%. Other forms, in r²SCAN: 3.85 (0.01 J/m² higher, and with moments of up to 0.6 μB).", "r²SCAN": 3.24, "PBEsol": 3.04, "LAK": 3.8, "PBEsol+SOC": 3.27}], "agreement": {"margin": 0.02, "all methods": {"on_each_member's_sign": {"agree": 6, "disagree": 0}, "on_each_pair's_order": {"agree": 15, "disagree": 0}}, "PBEsol against r²SCAN": {"on_each_member's_sign": {"agree": 6, "disagree": 0}, "on_each_pair's_order": {"agree": 15, "disagree": 0}, "mean_difference": -0.25, "mean_absolute_difference_as_percent_of_the_mean_size": 9.0, "mean_absolute_difference_in_changes_between_members_as_percent_of_their_mean_size": 11.9}, "LAK against r²SCAN": {"on_each_member's_sign": {"agree": 6, "disagree": 0}, "on_each_pair's_order": {"agree": 15, "disagree": 0}, "mean_difference": 0.332, "mean_absolute_difference_as_percent_of_the_mean_size": 11.9, "mean_absolute_difference_in_changes_between_members_as_percent_of_their_mean_size": 18.2}}}, {"quantity": "the work of adhesion (the least, where several interfaces were parted), in J/m²", "methods_and_checks": ["Plane-wave DFT, at 0 K, with the other methods as single points. Works of adhesion missed our lab check, on 12 similar pairs, nearly all with Cu. Clean cells at 0 K differed from the measurements, most of which were made hot, by 99% of their size on average (10 too high)."], "members": [{"member": "Cu(111)", "note": "19:13:16 cells of Cu:Ti:Ru, with their closest rows 10° and 14° apart and strains of up to 2.4%.", "r²SCAN": 3.33, "PBEsol": 3.61, "RPBE": 2.73}, {"member": "Mo(110)", "note": "11:10:12 cells of Mo:Ti:Ru, with their closest rows 0° and 28° apart and strains of up to 3.6%.", "r²SCAN": 4.72, "PBEsol": 5.06, "RPBE": 4.21}, {"member": "Rh(111)", "note": "16:13:16 cells of Ru:Ti:Rh, with their closest rows 14° apart and strains of up to 1.2%.", "r²SCAN": 4.99, "PBEsol": 5.29, "RPBE": 4.33}, {"member": "Ru(0001)", "note": "16:13:16 cells of Ru:Ti:Ru, with their closest rows 14° apart and strains of up to 1.5%.", "r²SCAN": 5.01, "PBEsol": 5.3, "RPBE": 4.34}, {"member": "RuAl(110)", "note": "12:10:6 cells of Ru:Ti:RuAl, with their closest rows 27° and 21° apart and strains of up to 3.7%.", "r²SCAN": 4.51, "PBEsol": 4.74, "RPBE": 3.93}, {"member": "W(110)", "note": "10:9:12 cells of W:Ti:Ru, with their closest rows 0° and 29° apart and strains of up to 3.8%.", "r²SCAN": 4.91, "PBEsol": 5.19, "RPBE": 4.26}], "agreement": {"margin": 0.05, "all methods": {"on_each_member's_sign": {"agree": 6, "disagree": 0}, "on_each_pair's_order": {"agree": 13, "disagree": 0, "too_close_to_tell": 2}}, "PBEsol against r²SCAN": {"on_each_member's_sign": {"agree": 6, "disagree": 0}, "on_each_pair's_order": {"agree": 14, "disagree": 0, "too_close_to_tell": 1}, "mean_difference": 0.287, "mean_absolute_difference_as_percent_of_the_mean_size": 6.3, "mean_absolute_difference_in_changes_between_members_as_percent_of_their_mean_size": 6.2}, "RPBE against r²SCAN": {"on_each_member's_sign": {"agree": 6, "disagree": 0}, "on_each_pair's_order": {"agree": 13, "disagree": 0, "too_close_to_tell": 2}, "mean_difference": -0.612, "mean_absolute_difference_as_percent_of_the_mean_size": 13.4, "mean_absolute_difference_in_changes_between_members_as_percent_of_their_mean_size": 10.9}}}]}